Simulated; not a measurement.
{"formula": "Fe6Si", "space_group": "R-3m", "property": "electric field gradients and quadrupole couplings", "method": {"name": "r²SCAN", "program": "dft", "known_error": "In our tests on 74 crystals, none a known magnet or with a U, 83 quadrupole couplings lay typically 10% from the measured ones, but small ones can be far off, and in four salts with nearly degenerate d orbitals Fe's Mössbauer splittings were mostly 1.6 to 3 times too large."}, "notes": ["The gradients are for atoms at rest. Vzz is the tensor's principal value of largest size. A site's number counts its element's sites in the structure's order.", "The gradients are those of the magnetic state, whose order, uneven filling of the orbitals or slight distortion can give a site a gradient or an asymmetry that the structure's symmetry forbids. Where it makes a site's atoms differ, the largest is given.", "The remaining notes are on the crystal's structure and ground state.", "r²SCAN puts the magnetic metals Cr, Fe and Co too low in energy beside many of their compounds, so one that has been made can seem unstable, most of all where that element is among its competing phases.", "r²SCAN can give a metal moments that are too large, or that the real one lacks, and can choose the wrong order."], "caution": "Some of these results are doubtful; see the notes after them.", "values": {"sites": {"Fe1": {"Vzz_1e21_V_per_m2": 2.12, "asymmetry": 0.0, "Vzz_axis": "along c (along its bonds to Fe and Si)"}, "Fe2": {"Vzz_1e21_V_per_m2": -3.05, "asymmetry": 0.0, "Vzz_axis": "along c (towards a neighbouring Fe)"}, "Fe3": {"Vzz_1e21_V_per_m2": 0.35, "asymmetry": 0.0, "Vzz_axis": "along c (towards a neighbouring Fe)"}, "Si": {"Vzz_1e21_V_per_m2": -0.02}}}, "structure": {"cell": {"a": 4.026, "c": 17.177}, "sites": [["Fe", "6c", 0, 0, 0.1437], ["Fe", "6c", 0, 0, 0.285], ["Fe", "6c", 0, 0, 0.4267], ["Si", "3a", 0, 0, 0]], "relaxed_in": "r²SCAN", "starting_structure": "a guess, made by putting other elements into another crystal's structure, and relaxing or resizing it with learned potentials"}, "ground_state": {"method": "r²SCAN", "program": "dft", "energy_above_hull_meV_per_atom": 3, "magnetic_order": "ferromagnetic"}, "notes_on_the_results": {"notes": ["By Löwdin's projections, Fe1's d orbitals hold 6.78 electrons, and dxy + dx²−y² − (dxz + dyz)/2 − dz² is +0.07, with z along the axis of Vzz; Fe2's d orbitals hold 6.87 electrons, and dxy + dx²−y² − (dxz + dyz)/2 − dz² is −0.08, with z along the axis of Vzz; Fe3's d orbitals hold 6.79 electrons, and dxy + dx²−y² − (dxz + dyz)/2 − dz² is +0.01, with z along the axis of Vzz. These counts move charge from anions to cations, so they compare only between sites with like neighbours, and to about 0.03 electron. A positive imbalance makes Vzz more positive, but uneven p orbitals, which aren't counted, often outweigh it.", "At Si, a coarser mesh of k-points may change the gradient by up to a quarter, or by 0.04 × 10²¹ V/m² where it is small.", "At Si the asymmetry comes out as 0.00. Only Vzz is given as a value, and it shows only that the gradient is near zero, since in a metal so small a one may be mostly the k-mesh's noise."]}, "run_times": {"this_property": ["r²SCAN single point with electric field gradients, 2 runs (7 atoms, spin-polarised): 34 s (2,560 k-points) and 62 s (5,324 k-points) on 16 vCPUs (AMD EPYC).", "r²SCAN single point (7 atoms, 1,323 k-points, spin-polarised): 37 s on 4 vCPUs (AMD EPYC).", "Together these used 28 vCPU-minutes."]}}